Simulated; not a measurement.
{"formula": "W2TeSe3", "space_group": "Pm", "property": "relaxed structure and formation energy", "method": {"name": "r²SCAN+rVV10", "program": "our DFT code", "known_error": "On layered crystals in our tests, it missed measured formation enthalpies by 0.08 eV per atom and volumes by 1.9% on average. Its competing phases and elements may have used any of our builds. Put on one zero, their energies agreed within 0.13 meV per atom in nine of ten, but about one magnetic run in fifty ended in another state."}, "notes": ["A learned potential took the relaxation's first steps, and DFT finished it. No distortion of lower symmetry was looked for, except any that an order of spins or orbitals brings, so the crystal may be unstable against one.", "The values with spin–orbit coupling rest on a further run, with no atom moved. All the others leave it out. In our tests on six compounds, our DFT code and VASP differed by 0.01 eV per atom on average in the coupling's effect on the formation energy.", "The hull is built from a list of measured and predicted phases of these elements, in the same method. Most of those were relaxed by a learned potential and then loosely by DFT, which in a few left the potential's cell as it was.", "In our tests the cohesive energies of 22 transition metals missed by 0.4 eV per atom on average, and a compound carries its elements' errors in proportion.", "A label such as W1 counts that element's sites, in the structure's order.", "The formation energy is relative to bcc W, trigonal Te and trigonal Se."], "caution": "Some of these results are doubtful; see the notes after them.", "values": {"formation_energy_eV_per_atom": -0.428, "energy_above_hull_meV_per_atom": 61, "cohesive_energy_eV_per_atom": 4.99, "band_gap_eV": 0.0, "states_at_fermi_level_per_eV_per_atom": 0.08, "unenhanced_sommerfeld_coefficient_mJ_per_K2_per_mol_of_atoms": 0.19, "density_g_per_cm3": 8.87, "volume_Å3_per_atom": 22.85, "magnetic_order": "none", "formation_energy_with_spin_orbit_eV_per_atom": -0.411, "band_gap_with_spin_orbit_eV": 0.0, "states_at_fermi_level_with_spin_orbit_per_eV_per_atom": 0.08, "dimensions_of_bonding": 2, "is_polar": true, "nearest_neighbours_Å": {"W–Se": 2.5, "W–Te": 2.81}, "neighbours": {"W1": "5 Se (2 at 2.51, 1 at 2.55 and 2 at 2.61 Å), 4 W (2 at 2.78 and 2 at 3.33 Å) and 1 Te at 2.81 Å [WSe₅Te octahedron, angles 79 to 113°]", "W2": "4 Se (2 at 2.50, 1 at 2.53 and 1 at 2.69 Å), 4 W (2 at 2.78 and 2 at 3.33 Å) and 2 Te at 2.82 Å [WSe₄Te₂ octahedron, angles 72 to 114°]", "Te": "3 W (1 at 2.81 and 2 at 2.82 Å) and 2 Te at 3.33 Å", "Se1": "3 W (2 at 2.50 and 1 at 2.55 Å)", "Se2": "3 W (2 at 2.51 and 1 at 2.53 Å)", "Se3": "3 W (2 at 2.61 and 1 at 2.69 Å)"}, "lowest_mixture_of_other_formulas": [{"formula": "WSe2", "space_group": "P6_3/mmc", "share_of_atoms": 0.75, "formation_energy_eV_per_atom": -0.614, "structure_is_from": "the Materials Project"}, {"formula": "WTe2", "space_group": "Pmn2_1", "share_of_atoms": 0.25, "formation_energy_eV_per_atom": -0.115, "structure_is_from": "the Materials Project"}], "energy_above_that_mixture_meV_per_atom": 61}, "structure": {"cell": {"a": 6.071, "b": 3.33, "c": 6.783, "beta": 89.83}, "sites": [["W", "1a", 0, 0, 0], ["W", "1b", 0.3658, 0.5, 0.0262], ["Te", "1a", 0.6142, 0, 0.773], ["Se", "1a", 0.269, 0, 0.288], ["Se", "1b", 0.1018, 0.5, 0.7392], ["Se", "1b", 0.7603, 0.5, 0.2063]], "relaxed_in": "r²SCAN+rVV10", "before_relaxation": {"source": "a calculated one from the Open Quantum Materials Database", "space_group": "Pm", "cell": {"a": 6.114, "b": 3.35, "c": 6.927, "beta": 90.49}, "sites": [["W", "1a", 0, 0, 0], ["W", "1b", 0.3669, 0.5, 0.0281], ["Te", "1a", 0.6119, 0, 0.7789], ["Se", "1a", 0.2711, 0, 0.2866], ["Se", "1b", 0.1006, 0.5, 0.743], ["Se", "1b", 0.763, 0.5, 0.2037]]}}, "notes_on_the_results": {"notes": ["The states at the Fermi level are averaged over about 0.1 eV. Its bands overlap so little that this average may be what gives it most of them, so they and the Sommerfeld coefficient are only rough.", "Through its 1 Te and 5 Se, W1 shares edges with 6 W. Through its 2 Te and 4 Se, W2 shares edges with 6 W.", "The strongest bonds, judged by their lengths, form layers, and the shortest contact between those is Se–Se at 3.63 Å.", "Another structure of this formula, one from the Materials Project in space group P3m1, lies 29 meV per atom below the crystal. That structure has a formation energy of −0.457 eV per atom and 21.8 Å³ per atom, and is listed with 6 atoms in its primitive cell. On its own mesh of k-points, that structure's gap is 1.0 eV in r²SCAN+rVV10.", "No lower state came from starting with parallel spins.", "It has no gap, as the valence and conduction bands overlap, by at least 0.08 eV.", "With spin–orbit coupling it has no gap, as the valence and conduction bands overlap by at least 0.11 eV. Without it there is none, as they overlap by at least 0.08 eV. The two overlaps come from different k-points, so a change in them needn't all be the coupling's.", "Its bands, in r²SCAN+rVV10, touch or overlap only slightly, and that functional can close a real gap."]}, "run_times": {"relaxation_and_ground_state": ["The learned potential PET-MAD, first guess at the structure, which DFT may not use (6 atoms): 11 s on 4 vCPUs (Intel Xeon).", "Our DFT code, r²SCAN+rVV10 single point, 2 runs (6 atoms): 13 s (240 k-points, light settings) and 15 s (72 k-points, spin-polarised) on 4 vCPUs (AMD EPYC).", "Our DFT code, r²SCAN+rVV10 single point, 2 runs (6 atoms, 240 k-points, spin-polarised, light settings): 10 to 11 s each on 16 vCPUs (AMD EPYC).", "Our DFT code, r²SCAN+rVV10 relaxation, 2 runs (6 atoms): 20 s (252 k-points, 9 steps) and 22 s (660 k-points, 4 steps) on 16 vCPUs (AMD EPYC).", "Our DFT code, r²SCAN+rVV10 single point with band energies, 2 runs (6 atoms, 320 k-points): 18 s (bands at 435 k-points) and 46 s (bands at 1,501 k-points) on 16 vCPUs (AMD EPYC).", "Our DFT code, r²SCAN+rVV10 single point with band energies, 2 runs (6 atoms, 320 k-points, bands at 24 k-points): 20 to 21 s each on 4 vCPUs (AMD EPYC).", "Our DFT code, r²SCAN+rVV10 single point with density of states (6 atoms, 180 k-points, 1,440-point k-mesh for the density of states): 26 s on 16 vCPUs (AMD EPYC).", "Our DFT code, r²SCAN+rVV10+SOC single point with density of states (6 atoms, 180 k-points, 1,440-point k-mesh for the density of states): 39 s on 16 vCPUs (AMD EPYC).", "Our DFT code, r²SCAN+rVV10+SOC single point with band energies (6 atoms, 180 k-points, bands at 16 k-points): 15 s on 16 vCPUs (AMD EPYC).", "Together these used 61 vCPU-minutes."]}}